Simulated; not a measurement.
{"material": "amorphous SiO₂/largely crystalline HfO₂ with an oxide layer of 50% Ce and 50% Mg", "family": "dipole layers between amorphous silica and largely crystalline hafnia", "design": {"dopant": "Ce", "codopant": "Mg", "share": 50}, "added_cations_1e14_per_cm2": {"Ce": 3.63, "Mg": 3.63}, "method": "Learned potentials made this structure. NEP89 quenched the two films, and PET-MAD relaxed them, and then, with every mass set to 25 u, melted the middle of the stack at 5000 K, held it at 3200 K for 4.5 ps, cooled it to 1400 K in 9 ps and then to 100 K, and relaxed it. r²SCAN at 500 eV (PAW, Γ point, dipole correction) then relaxed it for up to 12 steps, towards 0.12 eV/Å. Atoms tagged 0 stayed where the potentials put them, and those tagged 2 moved as one body. The undoped stacks' and crystalline oxides' values were calculated beforehand in the DFT code, with the same PAW files. A threshold shift is the vacuum step of a blank, which is the same stack with a layer of HfO₂, less this stack's.", "check_against_measurements": "This method missed its check: for six elements, differences between mean shifts were 0.32 V off, where 0.25 was allowed and predicting no change gives 0.44. That supports a large change's direction, and not its size. The other quantities are unchecked. No measured shift was compared for Ce.", "limits": "There is no silicon channel, gate metal or fixed charge, and the layer was put at the interface by hand. The potentials have no explicit long-range electrostatics. PET-MAD's energies favour large dipoles more than r²SCAN's do, so it probably exaggerates differences between layers. The slab's free faces can set its gap. The melt's height is fixed by an assumed volume for each oxide, which the added thickness mostly repeats.", "note": "This is one small glass. Its step scatters from glass to glass by 0.6 to 1.2 V, depending on the layer, so only the mean of many is a prediction. A state's shares are as the DFT code divides it among the atoms, and another division would give other shares.", "zero_of_the_shifts": "The blank only adds HfO₂ to HfO₂, which should shift nothing, yet its vacuum step lies 0.26 ± 0.05 V from that of the stack with no layer, for an unknown cause. So the zero of these shifts is unsure by about that much, and those from the blank were mostly more negative than the measured ones.", "threshold_shift_of_all_cells_V": {"mean": -0.422, "standard_error": 0.064, "cells": 125, "mean_from_the_stack_with_no_layer": -0.147}, "r2SCAN": {"vacuum_step_hafnia_less_silica_eV": -0.542, "slab_gap_eV": 0.802, "highest_filled_state_shares": {"O": 0.95, "Si": 0.0, "Hf": 0.04, "Mg": 0.0, "Ce": 0.0}, "lowest_empty_state_shares": {"O": 0.05, "Si": 0.0, "Hf": 0.0, "Mg": 0.0, "Ce": 0.95}, "threshold_shift_V": -0.374, "largest_force_left_eV_per_angstrom": 0.094, "dopants": {"Ce": {"effective_coordination_number": 4.43, "oxygen_bond_angstrom": 2.201, "share_of_its_oxygens_on_Si": 0.58, "share_of_its_oxygens_on_Hf": 0.58}, "Mg": {"effective_coordination_number": 4.1, "oxygen_bond_angstrom": 2.0, "share_of_its_oxygens_on_Si": 0.86, "share_of_its_oxygens_on_Hf": 0.43}}, "Si_O_Si_bridges": 34, "oxygens_on_one_Si": 28, "O_O_bonds": 0}, "structure_from_the_learned_potentials": {"cell_angstrom": [10.5, 10.5, 29.0], "elements": "O O O O O O O O O O Si O O Si O Si O Si Si Si O O Si O Si Si O O O O O O O O O Si Si Si Si O O O O Si Si Si Si O O O O O O Si O Si Si Si O Si Si O O O Si O O O O O O O O O Hf O O Hf O O O O Hf Hf O Hf Hf O O O O O O O Hf Hf Hf O O O Hf O O O O Hf O O O O O Hf Hf O O O O Hf O O O Hf Hf O O Hf Hf O O O Hf O Hf O O Hf Hf O Hf O Hf O O O O O O O Mg O Ce O Ce O Mg O O O O Mg O Mg Ce Ce", "tags": "11111101011001100110110011000111111010000000110010101101010001010100000021221212222211112112111112211221111222121222221121212211222221111121221111111111111111111111", "positions_angstrom": [[10.395, 4.445, 10.596], [9.627, 7.215, 16.702], [1.039, 0.421, 13.412], [0.719, 10.44, 10.749], [0.813, 2.341, 11.596], [0.285, 5.595, 18.13], [4.453, 9.65, 6.869], [4.919, 3.529, 17.519], [8.537, 1.467, 6.42], [9.007, 6.623, 11.149], [3.963, 4.84, 11.649], [7.376, 3.233, 5.107], [0.946, 4.693, 7.109], [7.453, 1.877, 14.301], [5.852, 0.271, 10.809], [6.876, 3.673, 9.031], [5.668, 2.308, 6.632], [5.21, 6.565, 13.652], [1.214, 3.503, 10.56], [7.638, 4.477, 6.148], [7.684, 4.559, 10.188], [6.983, 2.124, 9.466], [7.037, 1.801, 5.892], [3.736, 7.984, 8.928], [9.468, 6.55, 18.202], [10.014, 10.132, 9.708], [4.227, 7.091, 6.521], [0.634, 2.072, 6.701], [2.06, 8.692, 7.002], [6.354, 6.143, 12.646], [5.048, 3.653, 11.889], [4.292, 5.928, 10.517], [8.683, 9.735, 10.566], [3.025, 0.95, 11.78], [8.864, 5.242, 13.349], [10.15, 5.696, 7.133], [1.397, 0.851, 11.903], [1.544, 3.213, 7.438], [5.978, 0.838, 9.28], [6.539, 0.26, 5.516], [0.088, 8.867, 8.835], [5.784, 6.479, 8.498], [7.687, 3.846, 7.646], [4.573, 2.698, 7.758], [1.632, 3.549, 15.938], [4.909, 7.136, 9.685], [0.469, 8.68, 7.253], [9.09, 5.178, 6.008], [5.898, 8.06, 10.553], [5.279, 3.87, 8.673], [4.171, 6.002, 18.295], [10.352, 9.984, 6.477], [2.496, 4.253, 11.23], [3.045, 6.82, 19.178], [9.738, 0.863, 8.607], [9.55, 6.574, 12.759], [5.798, 6.813, 6.89], [9.169, 5.373, 10.134], [4.536, 1.378, 8.714], [9.944, 0.983, 7.007], [3.575, 8.362, 7.339], [3.022, 1.165, 16.817], [6.461, 5.6, 6.062], [9.793, 10.457, 15.91], [6.073, 9.755, 6.732], [4.546, 8.977, 17.534], [9.519, 5.755, 8.626], [6.605, 8.215, 6.58], [3.15, 3.108, 7.098], [6.627, 10.364, 8.148], [1.504, 2.949, 9.026], [10.481, 7.232, 6.736], [4.607, 1.347, 22.075], [2.666, 5.516, 20.134], [1.105, 8.068, 23.465], [1.102, 9.322, 21.882], [5.184, 8.198, 13.693], [6.354, 5.484, 22.364], [6.074, 0.896, 16.676], [1.107, 6.596, 22.077], [6.353, 4.109, 23.835], [8.101, 9.324, 21.882], [9.855, 5.485, 22.365], [4.607, 2.816, 23.466], [9.928, 10.276, 20.305], [1.054, 4.169, 19.425], [9.607, 1.499, 17.324], [7.426, 8.691, 15.973], [8.104, 6.599, 22.075], [6.228, 5.341, 20.264], [3.513, 7.987, 20.125], [1.108, 4.071, 21.885], [8.253, 2.745, 18.325], [1.829, 7.594, 18.426], [4.016, 5.202, 16.426], [1.006, 9.193, 19.678], [2.51, 1.332, 18.74], [2.857, 1.669, 23.892], [2.854, 4.11, 23.843], [8.265, 0.156, 18.243], [7.913, 4.272, 19.715], [9.85, 1.67, 23.892], [2.857, 6.92, 23.893], [6.502, 8.265, 19.395], [3.776, 5.763, 13.049], [8.144, 9.263, 19.748], [0.735, 2.182, 16.059], [6.354, 9.36, 23.84], [8.105, 1.352, 22.066], [4.605, 6.599, 22.073], [0.613, 6.647, 12.88], [9.852, 0.234, 22.366], [4.659, 4.148, 19.62], [6.354, 6.918, 23.892], [9.855, 6.92, 23.891], [4.611, 9.323, 21.88], [4.602, 4.072, 21.884], [2.854, 0.234, 22.365], [2.594, 10.435, 20.188], [0.495, 2.367, 18.755], [1.104, 1.347, 22.082], [4.858, 9.361, 19.543], [4.606, 8.068, 23.464], [9.652, 7.853, 19.242], [2.855, 9.361, 23.834], [8.105, 2.818, 23.461], [4.623, 2.066, 15.981], [6.224, 2.927, 19.853], [8.105, 4.076, 21.879], [6.359, 1.667, 23.889], [8.104, 8.069, 23.466], [9.853, 4.112, 23.836], [6.357, 0.232, 22.364], [2.912, 3.035, 19.756], [7.0, 0.364, 13.757], [9.293, 8.63, 15.337], [6.583, 1.402, 18.597], [1.014, 10.401, 18.071], [1.105, 2.82, 23.469], [6.559, 0.135, 20.236], [2.856, 5.482, 22.369], [9.85, 9.361, 23.837], [9.816, 4.819, 20.297], [2.618, 6.307, 15.694], [2.105, 4.112, 17.394], [8.113, 5.746, 18.392], [3.195, 3.526, 15.268], [4.114, 0.573, 14.543], [7.186, 4.418, 12.439], [0.946, 8.538, 15.394], [1.57, 0.007, 15.446], [8.071, 2.751, 13.078], [7.205, 8.932, 11.882], [0.756, 4.418, 14.886], [1.905, 5.814, 13.937], [5.334, 6.009, 15.191], [8.87, 7.983, 13.402], [5.939, 2.595, 14.489], [8.504, 2.236, 15.527], [9.532, 3.641, 14.228], [4.577, 0.866, 18.908], [1.143, 6.979, 16.687], [5.52, 9.272, 15.736], [4.884, 1.377, 12.601]]}, "structure_after_r2SCAN": {"cell_angstrom": [10.5, 10.5, 29.0], "elements": "O O O O O O O O O O Si O O Si O Si O Si Si Si O O Si O Si Si O O O O O O O O O Si Si Si Si O O O O Si Si Si Si O O O O O O Si O Si Si Si O Si Si O O O Si O O O O O O O O O Hf O O Hf O O O O Hf Hf O Hf Hf O O O O O O O Hf Hf Hf O O O Hf O O O O Hf O O O O O Hf Hf O O O O Hf O O O Hf Hf O O Hf Hf O O O Hf O Hf O O Hf Hf O Hf O Hf O O O O O O O Mg O Ce O Ce O Mg O O O O Mg O Mg Ce Ce", "tags": "11111101011001100110110011000111111010000000110010101101010001010100000021221212222211112112111112211221111222121222221121212211222221111121221111111111111111111111", "positions_angstrom": [[10.342, 4.436, 10.584], [9.346, 7.024, 16.407], [0.976, 0.378, 13.333], [0.629, 10.402, 10.734], [0.686, 2.326, 11.568], [-0.016, 5.376, 17.785], [4.453, 9.65, 6.869], [4.75, 3.426, 17.245], [8.537, 1.467, 6.42], [8.934, 6.66, 11.042], [3.902, 4.791, 11.554], [7.376, 3.233, 5.107], [0.946, 4.693, 7.109], [7.348, 1.79, 14.076], [5.809, 0.215, 10.771], [6.876, 3.673, 9.031], [5.668, 2.308, 6.632], [5.126, 6.556, 13.51], [1.14, 3.479, 10.543], [7.638, 4.477, 6.148], [7.656, 4.559, 10.178], [6.975, 2.123, 9.487], [7.037, 1.801, 5.892], [3.736, 7.984, 8.928], [9.185, 6.362, 17.899], [9.953, 10.11, 9.678], [4.227, 7.091, 6.521], [0.634, 2.072, 6.701], [2.06, 8.692, 7.002], [6.284, 6.076, 12.556], [4.974, 3.599, 11.774], [4.189, 5.851, 10.393], [8.596, 9.727, 10.488], [2.906, 0.984, 11.608], [8.801, 5.181, 13.171], [10.15, 5.696, 7.133], [1.3, 0.84, 11.842], [1.544, 3.213, 7.438], [5.978, 0.838, 9.28], [6.539, 0.26, 5.516], [0.088, 8.867, 8.835], [5.784, 6.479, 8.498], [7.687, 3.846, 7.646], [4.573, 2.698, 7.758], [1.492, 3.406, 15.675], [4.866, 7.094, 9.666], [0.469, 8.68, 7.253], [9.09, 5.178, 6.008], [5.805, 8.004, 10.587], [5.279, 3.87, 8.673], [3.91, 5.92, 18.023], [10.352, 9.984, 6.477], [2.398, 4.224, 11.266], [2.734, 6.703, 18.863], [9.738, 0.863, 8.607], [9.462, 6.546, 12.631], [5.798, 6.813, 6.89], [9.132, 5.369, 10.106], [4.536, 1.378, 8.714], [9.944, 0.983, 7.007], [3.575, 8.362, 7.339], [2.816, 1.12, 16.554], [6.461, 5.6, 6.062], [9.614, 10.362, 15.682], [6.073, 9.755, 6.732], [4.001, 8.923, 17.265], [9.519, 5.755, 8.626], [6.605, 8.215, 6.58], [3.15, 3.108, 7.098], [6.627, 10.364, 8.148], [1.504, 2.949, 9.026], [10.481, 7.232, 6.736], [4.329, 1.213, 21.753], [2.376, 5.404, 19.824], [0.826, 7.934, 23.143], [0.824, 9.188, 21.56], [5.089, 8.189, 13.482], [6.075, 5.349, 22.042], [5.856, 0.708, 16.461], [0.829, 6.462, 21.755], [6.075, 3.974, 23.513], [7.822, 9.19, 21.56], [9.576, 5.351, 22.043], [4.328, 2.682, 23.144], [9.667, 10.094, 19.973], [0.798, 4.055, 19.156], [9.412, 1.384, 17.096], [7.204, 8.62, 15.743], [7.826, 6.465, 21.753], [5.962, 5.233, 19.943], [3.122, 7.9, 19.818], [0.829, 3.936, 21.563], [8.017, 2.605, 18.074], [1.491, 7.413, 18.097], [3.846, 5.115, 16.178], [0.768, 9.033, 19.383], [2.271, 1.24, 18.481], [2.578, 1.534, 23.57], [2.576, 3.975, 23.521], [8.049, 0.031, 17.976], [7.644, 4.148, 19.411], [9.571, 1.536, 23.57], [2.578, 6.786, 23.571], [6.162, 8.238, 18.874], [3.725, 5.734, 12.926], [7.867, 9.099, 19.426], [0.554, 2.072, 15.814], [6.076, 9.226, 23.518], [7.826, 1.218, 21.744], [4.326, 6.464, 21.751], [0.52, 6.659, 12.744], [9.574, 0.1, 22.044], [4.412, 4.023, 19.354], [6.075, 6.783, 23.57], [9.576, 6.786, 23.569], [4.332, 9.189, 21.558], [4.323, 3.937, 21.562], [2.576, 0.1, 22.043], [2.342, 10.319, 19.89], [0.269, 2.246, 18.503], [0.825, 1.212, 21.76], [4.518, 9.285, 19.27], [4.328, 7.934, 23.142], [9.348, 7.671, 18.93], [2.576, 9.227, 23.512], [7.826, 2.684, 23.139], [4.46, 1.951, 15.79], [5.968, 2.799, 19.592], [7.826, 3.942, 21.557], [6.081, 1.533, 23.567], [7.825, 7.934, 23.144], [9.574, 3.977, 23.514], [6.078, 0.097, 22.042], [2.662, 2.921, 19.49], [6.951, 0.283, 13.488], [9.09, 8.544, 15.174], [6.375, 1.27, 18.358], [0.806, 10.288, 17.778], [0.826, 2.685, 23.147], [6.289, -0.018, 19.943], [2.577, 5.347, 22.047], [9.571, 9.227, 23.515], [9.539, 4.735, 19.976], [2.455, 6.196, 15.426], [1.947, 4.007, 17.121], [7.811, 5.577, 18.046], [3.057, 3.396, 14.99], [4.008, 0.462, 14.314], [7.104, 4.374, 12.311], [0.699, 8.375, 15.202], [1.405, -0.183, 15.349], [7.961, 2.688, 12.876], [7.124, 8.951, 11.847], [0.646, 4.301, 14.618], [1.801, 5.665, 13.66], [5.197, 6.099, 15.081], [8.732, 7.933, 13.252], [5.824, 2.465, 14.295], [8.357, 2.132, 15.315], [9.444, 3.528, 14.0], [4.329, 0.776, 18.632], [0.863, 6.701, 16.361], [5.257, 9.074, 15.639], [4.745, 1.335, 12.475]]}, "run_times": ["melt and quench of 2 cells with the learned potential PET-MAD, 64 runs (164 atoms): 2,116 to 5,305 s each on 4 vCPUs (AMD EPYC, Intel Xeon).", "r²SCAN relaxation, 128 runs (164 atoms): 418 to 20,547 s each on 16 vCPUs (AMD EPYC, Intel Xeon).", "HSE06 single point, 4 runs (164 atoms): 503 to 865 s each on 16 vCPUs (AMD EPYC, Intel Xeon)."]}